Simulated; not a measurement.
{"material": "amorphous SiO₂/largely crystalline HfO₂ with an oxide layer of 50% Ga and 50% V", "family": "dipole layers between amorphous silica and largely crystalline hafnia", "design": {"dopant": "V", "codopant": "Ga", "share": 50}, "added_cations_1e14_per_cm2": {"Ga": 3.63, "V": 3.63}, "method": "Learned potentials made this structure. NEP89 quenched the two films, and PET-MAD relaxed them, and then, with every mass set to 25 u, melted the middle of the stack at 5000 K, held it at 3200 K for 4.5 ps, cooled it to 1400 K in 9 ps and then to 100 K, and relaxed it. r²SCAN at 500 eV (PAW, Γ point, dipole correction) then relaxed it for up to 12 steps, towards 0.12 eV/Å. Atoms tagged 0 stayed where the potentials put them, and those tagged 2 moved as one body. The undoped stacks' and crystalline oxides' values were calculated beforehand in the DFT code, with the same PAW files. A threshold shift is the vacuum step of a blank, which is the same stack with a layer of HfO₂, less this stack's.", "check_against_measurements": "This method missed its check: for six elements, differences between mean shifts were 0.32 V off, where 0.25 was allowed and predicting no change gives 0.44. That supports a large change's direction, and not its size. The other quantities are unchecked. No measured shift was compared for Ga. No measured shift was compared for V.", "limits": "There is no silicon channel, gate metal or fixed charge, and the layer was put at the interface by hand. The potentials have no explicit long-range electrostatics. PET-MAD's energies favour large dipoles more than r²SCAN's do, so it probably exaggerates differences between layers. The slab's free faces can set its gap. The melt's height is fixed by an assumed volume for each oxide, which the added thickness mostly repeats.", "note": "This is one small glass. Its step scatters from glass to glass by 0.6 to 1.2 V, depending on the layer, so only the mean of many is a prediction. A state's shares are as the DFT code divides it among the atoms, and another division would give other shares.", "zero_of_the_shifts": "The blank only adds HfO₂ to HfO₂, which should shift nothing, yet its vacuum step lies 0.26 ± 0.05 V from that of the stack with no layer, for an unknown cause. So the zero of these shifts is unsure by about that much, and those from the blank were mostly more negative than the measured ones. This layer's mean shift is negative from the blank and positive from the stack with no layer, so the calculation doesn't show which way it moves a threshold.", "threshold_shift_of_all_cells_V": {"mean": -0.063, "standard_error": 0.073, "cells": 124, "mean_from_the_stack_with_no_layer": 0.216}, "r2SCAN": {"vacuum_step_hafnia_less_silica_eV": -0.998, "slab_gap_eV": 1.32, "highest_filled_state_shares": {"O": 0.95, "Si": 0.0, "Hf": 0.05, "V": 0.0, "Ga": 0.0}, "lowest_empty_state_shares": {"O": 0.25, "Si": 0.0, "Hf": 0.01, "V": 0.72, "Ga": 0.01}, "threshold_shift_V": 0.224, "largest_force_left_eV_per_angstrom": 0.103, "dopants": {"Ga": {"effective_coordination_number": 3.8, "oxygen_bond_angstrom": 1.825, "share_of_its_oxygens_on_Si": 0.4, "share_of_its_oxygens_on_Hf": 0.47}, "V": {"effective_coordination_number": 4.06, "oxygen_bond_angstrom": 1.73, "share_of_its_oxygens_on_Si": 0.06, "share_of_its_oxygens_on_Hf": 0.76}}, "Si_O_Si_bridges": 43, "oxygens_on_one_Si": 10, "O_O_bonds": 0}, "structure_from_the_learned_potentials": {"cell_angstrom": [10.5, 10.5, 29.0], "elements": "O O O O O O Si O O O O Si O Si O O O O O O Si Si O O O Si O O Si Si O O Si O O O Si Si O O O Si O Si O Si O O O O O Si Si Si O O Si Si O Si O Si O Si O O O Si O O O Si O O O Hf O O O Hf Hf Hf O O O Hf Hf O O O O O O O O O O O Hf O O Hf O Hf O Hf O O Hf Hf O O Hf O O Hf Hf Hf O O O O O Hf Hf Hf O O O O O O Hf O O O Hf Hf O O Hf Hf O O V V Ga V O O O O V O O O Ga O O O Ga O O O O O Ga O", "tags": "100011010110110101000100011010111101001101001011100110001101101100100010121122221211212212122221111112212112212121122112222121111212211211122212111111111111111111111111", "positions_angstrom": [[0.03, 8.119, 15.243], [0.661, 9.747, 8.064], [6.392, 0.08, 5.799], [7.056, 6.276, 7.689], [9.515, 10.373, 11.584], [6.751, 3.927, 9.364], [3.548, 4.322, 8.31], [0.805, 3.928, 13.156], [1.014, 5.761, 5.441], [2.319, 8.662, 10.054], [0.196, 9.343, 19.764], [2.032, 4.522, 5.74], [4.043, 7.127, 11.398], [6.42, 9.794, 9.769], [0.21, 8.219, 5.946], [8.524, 2.047, 9.314], [8.786, 9.761, 6.788], [3.73, 5.21, 9.683], [6.623, 9.384, 8.213], [3.448, 2.837, 8.958], [7.683, 5.137, 8.62], [3.689, 8.64, 10.978], [4.848, 4.446, 7.341], [6.923, 8.059, 5.863], [3.56, 4.6, 5.088], [10.099, 6.493, 9.479], [5.58, 4.979, 11.713], [0.083, 6.417, 7.852], [1.69, 9.988, 9.33], [8.781, 2.547, 7.813], [7.572, 9.045, 10.687], [3.048, 4.987, 12.394], [0.661, 2.502, 14.063], [3.371, 9.528, 12.287], [0.452, 0.403, 5.685], [10.053, 2.547, 11.224], [10.4, 6.648, 6.242], [6.131, 1.59, 6.366], [0.351, 5.451, 10.486], [9.381, 8.047, 12.663], [1.228, 3.154, 5.291], [1.867, 5.193, 13.475], [7.602, 1.926, 6.925], [0.953, 1.858, 6.252], [9.979, 8.03, 10.098], [5.069, 4.354, 5.734], [8.559, 5.958, 9.656], [5.0, 9.211, 10.232], [6.922, 2.649, 11.567], [2.431, 1.623, 6.861], [10.278, 2.245, 7.306], [0.087, 1.083, 11.532], [7.077, 2.388, 9.999], [3.51, 1.493, 8.054], [5.62, 2.829, 5.414], [5.017, 1.381, 7.52], [9.098, 8.848, 11.24], [6.809, 4.077, 12.353], [8.871, 6.285, 5.756], [4.116, 5.528, 11.256], [1.106, 0.55, 10.399], [7.275, 6.494, 6.097], [9.285, 6.142, 14.564], [10.201, 7.258, 13.823], [2.263, 4.556, 7.352], [8.531, 4.134, 7.681], [6.341, 0.931, 9.856], [10.399, 9.663, 6.618], [6.222, 5.468, 5.342], [3.064, 0.186, 8.863], [9.396, 5.186, 17.343], [7.186, 9.444, 6.678], [5.696, 5.088, 18.276], [4.055, 10.241, 23.9], [6.987, 6.157, 16.14], [9.31, 5.577, 19.483], [9.292, 2.595, 21.898], [7.552, 7.801, 23.854], [7.557, 10.244, 23.902], [5.803, 3.842, 23.482], [5.8, 2.248, 15.122], [7.554, 1.184, 22.377], [7.564, 8.81, 20.158], [8.132, 3.844, 19.408], [4.053, 2.548, 23.849], [1.792, 10.418, 19.196], [4.058, 6.429, 22.376], [9.305, 0.065, 22.088], [3.268, 1.334, 20.04], [4.052, 4.992, 23.908], [7.464, 6.002, 20.317], [2.298, 2.588, 21.897], [0.558, 4.988, 23.912], [9.3, 7.842, 21.897], [5.807, 0.066, 22.085], [4.131, 6.196, 16.455], [5.783, 7.809, 18.067], [6.894, 0.534, 14.126], [2.311, 3.45, 19.806], [4.134, 3.998, 20.312], [0.73, 1.392, 20.202], [5.807, 9.094, 23.474], [5.8, 2.592, 21.894], [6.068, 4.239, 20.041], [7.553, 4.993, 23.912], [9.518, 2.42, 19.848], [8.608, 9.964, 18.078], [0.548, 2.546, 23.853], [9.302, 3.843, 23.487], [5.396, 8.532, 19.879], [5.806, 5.313, 22.092], [6.367, 3.609, 13.852], [7.554, 6.432, 22.382], [4.19, 6.83, 20.262], [3.312, 9.128, 19.554], [2.308, 9.091, 23.475], [0.558, 6.426, 22.38], [8.776, 6.983, 16.285], [0.509, 6.532, 20.26], [2.314, 7.838, 21.89], [7.547, 2.55, 23.855], [4.062, 7.799, 23.848], [9.306, 5.316, 22.1], [7.295, 1.102, 18.2], [4.054, 1.18, 22.375], [2.289, 7.13, 19.484], [7.898, 1.228, 20.17], [1.334, 0.075, 17.176], [9.108, 7.411, 18.372], [0.563, 7.797, 23.847], [2.5, 5.292, 18.617], [2.306, 5.31, 22.09], [9.305, 9.095, 23.48], [2.497, 9.756, 15.188], [3.765, 0.716, 17.3], [0.556, 10.238, 23.906], [9.029, 3.366, 16.562], [3.008, 4.437, 16.746], [0.247, 4.035, 19.817], [2.303, 0.062, 22.086], [0.554, 1.178, 22.379], [2.304, 3.842, 23.482], [7.935, 8.734, 15.633], [5.807, 7.841, 21.89], [2.723, 0.909, 16.008], [6.652, 9.788, 15.22], [3.919, 9.777, 13.93], [9.003, 8.924, 19.308], [7.24, 2.645, 16.517], [2.334, 2.858, 17.91], [1.699, 7.858, 17.742], [9.802, 2.74, 14.892], [5.626, 6.347, 17.188], [8.271, 4.768, 12.237], [4.456, 3.284, 16.106], [0.74, 1.243, 13.052], [9.899, 4.297, 11.57], [2.151, 5.02, 15.045], [5.775, 10.392, 19.107], [5.905, 2.508, 18.839], [1.328, 8.853, 16.323], [9.34, 1.938, 17.865], [6.237, 0.32, 16.554], [5.308, 8.85, 14.68], [1.057, 6.59, 13.217], [4.104, 0.996, 14.686], [4.594, 1.272, 18.87], [1.793, 2.253, 15.231]]}, "structure_after_r2SCAN": {"cell_angstrom": [10.5, 10.5, 29.0], "elements": "O O O O O O Si O O O O Si O Si O O O O O O Si Si O O O Si O O Si Si O O Si O O O Si Si O O O Si O Si O Si O O O O O Si Si Si O O Si Si O Si O Si O Si O O O Si O O O Si O O O Hf O O O Hf Hf Hf O O O Hf Hf O O O O O O O O O O O Hf O O Hf O Hf O Hf O O Hf Hf O O Hf O O Hf Hf Hf O O O O O Hf Hf Hf O O O O O O Hf O O O Hf Hf O O Hf Hf O O V V Ga V O O O O V O O O Ga O O O Ga O O O O O Ga O", "tags": "100011010110110101000100011010111101001101001011100110001101101100100010121122221211212212122221111112212112212121122112222121111212211211122212111111111111111111111111", "positions_angstrom": [[-0.079, 8.31, 14.918], [0.661, 9.747, 8.064], [6.392, 0.08, 5.799], [7.056, 6.276, 7.689], [9.479, 10.403, 11.513], [6.734, 3.942, 9.338], [3.548, 4.322, 8.31], [0.826, 4.057, 12.953], [1.014, 5.761, 5.441], [2.303, 8.605, 9.941], [0.152, 10.045, 19.288], [2.032, 4.522, 5.74], [4.044, 7.188, 11.362], [6.381, 9.837, 9.742], [0.21, 8.219, 5.946], [8.485, 2.03, 9.302], [8.786, 9.761, 6.788], [3.728, 5.239, 9.656], [6.623, 9.384, 8.213], [3.448, 2.837, 8.958], [7.683, 5.137, 8.62], [3.654, 8.662, 10.876], [4.848, 4.446, 7.341], [6.923, 8.059, 5.863], [3.56, 4.6, 5.088], [10.104, 6.547, 9.435], [5.668, 5.128, 11.569], [0.083, 6.417, 7.852], [1.69, 9.974, 9.302], [8.781, 2.547, 7.813], [7.511, 9.09, 10.661], [3.136, 5.052, 12.374], [0.5, 2.69, 13.878], [3.27, 9.612, 12.112], [0.452, 0.403, 5.685], [10.132, 2.596, 11.03], [10.4, 6.648, 6.242], [6.131, 1.59, 6.366], [0.444, 5.546, 10.39], [9.245, 7.997, 12.512], [1.228, 3.154, 5.291], [1.875, 5.317, 13.35], [7.602, 1.926, 6.925], [0.953, 1.858, 6.252], [9.93, 8.095, 9.998], [5.069, 4.354, 5.734], [8.586, 5.958, 9.633], [4.964, 9.234, 10.152], [6.947, 2.77, 11.553], [2.431, 1.623, 6.861], [10.278, 2.245, 7.306], [0.054, 1.116, 11.442], [7.057, 2.416, 9.995], [3.51, 1.493, 8.054], [5.62, 2.829, 5.414], [5.017, 1.381, 7.52], [9.045, 8.886, 11.145], [6.927, 4.276, 12.203], [8.871, 6.285, 5.756], [4.158, 5.601, 11.198], [1.119, 0.511, 10.395], [7.275, 6.494, 6.097], [9.275, 6.184, 14.528], [10.142, 7.259, 13.635], [2.263, 4.556, 7.352], [8.531, 4.134, 7.681], [6.29, 0.972, 9.891], [10.399, 9.663, 6.618], [6.222, 5.468, 5.342], [3.064, 0.186, 8.863], [9.097, 5.765, 17.141], [7.186, 9.444, 6.678], [5.173, 5.683, 17.697], [3.906, 10.957, 23.463], [6.897, 6.688, 15.779], [9.123, 6.285, 19.184], [9.142, 3.31, 21.462], [7.402, 8.517, 23.418], [7.408, 10.96, 23.466], [5.653, 4.558, 23.046], [5.672, 2.597, 14.799], [7.404, 1.9, 21.941], [7.464, 9.566, 19.65], [7.915, 4.586, 19.35], [3.903, 3.264, 23.413], [1.763, 11.162, 18.779], [3.908, 7.144, 21.94], [9.155, 0.78, 21.652], [3.231, 1.95, 19.75], [3.902, 5.707, 23.471], [7.207, 6.857, 19.821], [2.148, 3.304, 21.46], [0.408, 5.704, 23.475], [9.15, 8.558, 21.46], [5.657, 0.781, 21.648], [4.039, 6.867, 15.756], [5.584, 8.448, 17.572], [6.709, 0.88, 13.682], [2.142, 4.163, 19.49], [3.973, 4.692, 20.003], [0.616, 2.122, 19.732], [5.657, 9.809, 23.038], [5.651, 3.308, 21.458], [5.845, 5.047, 19.594], [7.403, 5.709, 23.475], [9.378, 3.169, 19.373], [8.597, 10.74, 17.596], [0.398, 3.262, 23.416], [9.152, 4.559, 23.05], [5.295, 9.208, 19.414], [5.656, 6.028, 21.656], [6.572, 4.018, 13.757], [7.405, 7.147, 21.946], [4.107, 7.488, 19.819], [3.164, 9.753, 19.111], [2.158, 9.806, 23.038], [0.409, 7.141, 21.943], [8.698, 7.522, 16.044], [0.346, 7.256, 19.857], [2.164, 8.553, 21.454], [7.397, 3.266, 23.418], [3.912, 8.515, 23.411], [9.156, 6.032, 21.663], [7.161, 1.798, 17.8], [3.904, 1.895, 21.938], [2.156, 7.79, 19.123], [7.826, 1.886, 19.709], [1.189, 0.496, 16.722], [9.006, 8.134, 17.978], [0.413, 8.512, 23.41], [2.368, 5.918, 18.301], [2.156, 6.026, 21.653], [9.156, 9.811, 23.043], [2.405, 10.021, 14.873], [3.533, 1.194, 17.055], [0.406, 10.953, 23.469], [8.663, 4.187, 15.876], [3.174, 5.01, 16.58], [0.102, 4.769, 19.46], [2.153, 0.778, 21.649], [0.404, 1.894, 21.943], [2.154, 4.558, 23.046], [7.948, 9.273, 15.286], [5.657, 8.557, 21.454], [2.619, 1.231, 15.65], [6.594, 10.232, 14.884], [3.856, 9.98, 13.71], [8.935, 9.703, 18.854], [7.001, 3.214, 16.172], [2.47, 3.44, 17.68], [1.566, 8.251, 17.331], [9.617, 3.041, 14.587], [5.431, 7.016, 16.642], [8.413, 4.88, 12.064], [4.312, 3.643, 15.676], [0.6, 1.345, 12.99], [10.015, 4.345, 11.399], [2.058, 5.26, 14.935], [5.616, 11.105, 18.665], [5.787, 3.251, 18.466], [1.16, 9.234, 15.954], [9.089, 2.938, 17.396], [6.145, 0.871, 16.131], [5.287, 9.174, 14.494], [1.009, 6.666, 13.009], [3.955, 1.262, 14.363], [4.451, 2.056, 18.474], [1.658, 2.55, 15.022]]}, "run_times": ["melt and quench of 2 cells with the learned potential PET-MAD, 64 runs (168 atoms): 2,579 to 6,578 s each on 4 vCPUs (AMD EPYC, Intel Xeon).", "r²SCAN relaxation, 128 runs (168 atoms): 126 to 1,663 s each on 16 vCPUs (AMD EPYC, Intel Xeon).", "HSE06 single point, 4 runs (168 atoms): 616 to 1,709 s each on 16 vCPUs (AMD EPYC, Intel Xeon)."]}